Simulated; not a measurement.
{"formula": "CHKN2", "space_group": "P2_12_12_1", "property": "Pockels effect", "method": {"name": "r²SCAN perturbation theory for χ⁽²⁾, the Raman tensors and the Born charges, and r²SCAN+rVV10 finite displacements for the vibrations at Γ, in a clamped cell at 0 K and at low optical frequency", "program": "The DFT code, with our own scripts for combining those by Veithen, Gonze and Ghosez's formula", "known_error": "In our tests on ten bulk crystals with gaps over 1.5 eV in r²SCAN, a main entry was typically 16% from the measured one and 0.6 to 1.3 times it, but three or four times off against films of AlN and GaN, and other entries were rougher."}, "notes": ["r is in Voigt's notation, with x, y and z along a, b and c. Symmetry gives the entries that aren't listed, and all change sign in the inverted crystal.", "Each largest value is over all polarisations of the light and directions of the field. The field's sense, which isn't given, is the one that makes r positive, and its parts' signs follow that.", "A field E changes the refractive index n by −n³rE/2.", "The remaining notes are on the crystal's structure and ground state.", "The gap in r²SCAN+rVV10 is typically 20 to 30% too narrow, by our tests."], "structure": {"cell": {"a": 7.059, "b": 8.863, "c": 8.89}, "sites": [["K", "4a", 0.0087, 0.2463, 0.1452], ["K", "4a", 0.2384, 0.106, 0.5094], ["C", "4a", 0.0185, 0.2548, 0.8097], ["C", "4a", 0.2291, 0.4413, 0.4951], ["N", "4a", 0.114, 0.4335, 0.3972], ["N", "4a", 0.1152, 0.8499, 0.703], ["N", "4a", 0.1324, 0.1574, 0.8301], ["N", "4a", 0.1371, 0.5607, 0.0908], ["H", "4a", 0.0752, 0.9533, 0.7442], ["H", "4a", 0.1729, 0.5209, 0.1955]], "relaxed_in": "r²SCAN+rVV10", "starting_structure": "a measured one from the Crystallography Open Database"}, "values": {"largest_r_pm_per_V": 0.34, "largest_n3r_pm_per_V": 1.39, "largest_n3r_over_the_permittivity_along_the_field_pm_per_V": 0.25, "of_the_largest_r": {"light_polarised": "at θ = 54° from z and φ = 46° from x", "field": "at θ = 55° from z and φ = 42° from x", "electrons_part_pm_per_V": -0.15, "ions_part_pm_per_V": 0.49, "clamped_permittivity_along_the_field": 5.96, "vibrations_that_give_most": [{"frequency_cm-1": 78, "part_pm_per_V": 0.25, "kinetic_energy": "47% on K, 37% on N and 14% on C"}, {"frequency_cm-1": 78, "part_pm_per_V": 0.25, "kinetic_energy": "69% on N and 26% on K"}]}, "of_the_largest_n3r_over_the_permittivity": {"light_polarised": "at θ = 47° from z and φ = 68° from x", "field": "at θ = 78° from z and φ = 12° from x", "refractive_index": 1.589, "r_pm_per_V": 0.31, "electrons_part_pm_per_V": -0.14, "ions_part_pm_per_V": 0.45, "clamped_permittivity_along_the_field": 4.99, "vibrations_that_give_most": [{"frequency_cm-1": 78, "part_pm_per_V": 0.53, "kinetic_energy": "69% on N and 26% on K"}, {"frequency_cm-1": 182, "part_pm_per_V": 0.21, "kinetic_energy": "47% on K, 38% on N and 14% on C"}]}, "r_pm_per_V": {"r41": 0.3, "r63": 0.3, "r52": 0.29}, "electrons_parts_pm_per_V": {"r41": -0.13, "r63": -0.13, "r52": -0.13}, "ions_parts_pm_per_V": {"r41": 0.44, "r63": 0.43, "r52": 0.42}, "refractive_indices_for_light_polarised": {"along a": 1.602, "along b": 1.586, "along c": 1.59}}, "ground_state": {"method": "r²SCAN+rVV10", "program": "dft", "energy_above_hull_meV_per_atom": 21, "magnetic_order": "none"}, "notes_on_the_results": {"notes": ["The electrons' response keeps r²SCAN's own gap, which is about 4.5 eV on its k-mesh, though a mesh can miss the band edges. The cell is clamped, as above its acoustic resonances, so the part that a piezoelectric strain adds is left out.", "An assumed error of 0.06 eV/Å² in the force constants could change the largest r by about 0.22 pm/V.", "The product n³r is largest for about the same light and field as r.", "An assumed error of 0.06 eV/Å² in the force constants could change the r in the largest n³r over the permittivity by about 0.17 pm/V.", "The CN groups and groups that contain hydrogen are held in one orientation here. In a real crystal such groups often turn or are disordered, which can average their share of the effect away."]}, "run_times": {"this_property": ["r²SCAN DFPT Raman tensors and χ⁽²⁾ with their ground state (40 atoms, 12 k-points, 3×3×3 k-mesh for the density and further k-points of its own for the field's response): 2.4 min on 16 vCPUs (Intel Xeon).", "r²SCAN+rVV10 finite-difference Γ-point phonons with their ground state (40 atoms, 16 k-points): 8.8 min on 16 vCPUs (Intel Xeon).", "r²SCAN DFPT permittivity and Born charges with their ground state (40 atoms, 16 k-points, further k-points of its own for the field's response): 19 s on 16 vCPUs (AMD EPYC).", "Together these used 3.1 vCPU-hours."]}}